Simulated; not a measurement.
{"material": "amorphous HfO₂ on InP", "family": "amorphous oxides melted in DFT on cubic channels", "design": {"channel": "InP", "host": "Hf", "guest": null, "share": 0.1, "nitrogen": 0}, "what": "one periodic stack of amorphous HfO₂ and InP(001), with two interfaces", "formula": "Hf46In48O104P40", "method": "A stack is periodic, with two abrupt interfaces on InP(001), and has no native oxide, interlayer, hydrogen or fixed charge. Both of the channel's faces end in In. The insulator has just enough extra anions to take the electrons of the faces' cut bonds. The insulator was first melted and quenched between the faces by the learned potential PET-MAD. It was melted again by Langevin dynamics in r²SCAN (420 eV, Γ point, steps of 3 fs, every mass set to 25 u), for 3.6 ps at 4500 K, and cooled over 8.1 ps. The channel was held as the potential had left it, and its outer three planes were freed below 1100 K. Then r²SCAN relaxed it for up to about eight steps at one k-point, with the channel's inner planes held, and lined up the two sides by the potentials at their atoms. The insulator's edges are medians over 6 cells of the glass alone, which PET-MAD quenched and r²SCAN relaxed. They are from PBE0 with 1/ε∞ of exact exchange, in one snapshot of PET-MAD's zero-point and 300 K vibrations. The channel's edges are HSE06's at r²SCAN's lattice, with the valence edge raised as spin–orbit coupling raises r²SCAN's. The code is our DFT code, but for the channel's lattice and spin–orbit shift and the glass's ε∞, which are VASP's.", "check_against_measurements": {"summary": "This method failed its check, on eight pairs whose measured values were already known, all by internal photoemission in one group. The insulator's conduction edge over the channel's valence edge was 0.46 eV off about its mean miss (root mean square), where 0.35 was asked. The same stacks gave about 0.6 without the DFT melt, and one value for every pair would give 0.22. The edge lay 0.4 eV too low on silicon, on average, with ZrO₂'s 0.9 eV too low, and 0.4 eV too high on Ge and GaAs. Barriers for holes weren't scored. The channel's gap, which the barrier for electrons subtracts, is unchecked, as are the density, the permittivity and the bonds.", "properties": {}}, "caveats": ["The channel's faces keep much of the shape that the potential gave them. In trials, about three quarters of silicon's bonds to the insulator outlasted the DFT melt, and a third of Ge's and GaAs's. A silica-rich glass may melt only in part, as half or more of a silica layer's bonds outlasted it too.", "A stack has a gap if r²SCAN gives it over 0.3 eV at its one k-point. The others are averaged in, and the mean is unsound if they are the majority.", "By our own rule, a cell is partly crystallised if its cations' strongest Bragg peak is over half a perfect crystal's. Glassy ones have 0.15 to 0.4 of it, and some lie between.", "The hybrid's gaps of these glasses can miss those of real films by about 2 eV either way. Silica's is 9.9 eV against a measured 8.9 (Afanas'ev and Stesmans, 2000)."], "this_stack": {"electron_barrier_ev": 2.515, "hole_barrier_ev": 2.389, "r2scan_gap_at_one_k_point_ev": 1.641}, "mean_of_all_stacks": {"electron_barrier_ev": 2.602, "hole_barrier_ev": 2.302, "percent_with_a_gap": 100.0}, "partly_crystallised": false, "strongest_bragg_peak_of_the_cations": 0.299, "mean_atom_of_the_channel_faces": {"bonds_to_insulator_anions": 2.375, "bonds_to_insulator_cations": 0.062, "bonds_along_the_face": 0.0, "share_with_under_four_bonds": 0.0}, "largest_force_left_ev_angstrom": 0.658, "without_the_dft_melt": {"electron_barrier_ev": 3.121, "hole_barrier_ev": 1.783}, "share_of_face_bonds_that_outlasted_the_dft_melt": 0.25, "share_of_insulator_bonds_that_outlasted_it": 0.16, "oxygen_oxygen_bonds": 0, "structure_from_learned_potential": {"lattice_angstrom": [[11.81, 0.0, 0.0], [0.0, 11.81, 0.0], [0.0, 0.0, 30.991]], "sites_fractional": [["In", 0.9939, 0.9502, 0.4805], ["In", 0.2248, 0.2194, 0.481], ["In", 0.0107, 0.5051, 0.4611], ["In", 0.2689, 0.7549, 0.4647], ["In", 0.5053, 0.9846, 0.4853], ["In", 0.783, 0.2687, 0.4718], ["In", 0.5394, 0.5158, 0.4807], ["In", 0.7553, 0.7501, 0.4757], ["P", 0.1359, 0.3624, 0.4266], ["P", 0.3782, 0.1185, 0.4362], ["P", 0.1265, 0.8687, 0.4255], ["P", 0.3925, 0.6126, 0.429], ["P", 0.6322, 0.3741, 0.4298], ["P", 0.881, 0.1082, 0.432], ["P", 0.6257, 0.8735, 0.4308], ["P", 0.8743, 0.633, 0.4243], ["In", 0.9972, 0.2428, 0.3817], ["In", 0.2554, 0.0061, 0.382], ["In", 0.0, 0.7513, 0.3774], ["In", 0.2543, 0.4971, 0.3808], ["In", 0.4966, 0.248, 0.3841], ["In", 0.7487, 0.0011, 0.382], ["In", 0.5033, 0.7509, 0.3808], ["In", 0.7497, 0.4993, 0.3798], ["P", 0.125, 0.125, 0.3334], ["P", 0.375, 0.375, 0.3334], ["P", 0.125, 0.625, 0.3334], ["P", 0.375, 0.875, 0.3334], ["P", 0.625, 0.125, 0.3334], ["P", 0.875, 0.375, 0.3334], ["P", 0.625, 0.625, 0.3334], ["P", 0.875, 0.875, 0.3334], ["In", 0.0, 0.0, 0.2858], ["In", 0.25, 0.25, 0.2858], ["In", 0.0, 0.5, 0.2858], ["In", 0.25, 0.75, 0.2858], ["In", 0.5, 0.0, 0.2858], ["In", 0.75, 0.25, 0.2858], ["In", 0.5, 0.5, 0.2858], ["In", 0.75, 0.75, 0.2858], ["P", 0.125, 0.375, 0.2382], ["P", 0.375, 0.125, 0.2382], ["P", 0.125, 0.875, 0.2382], ["P", 0.375, 0.625, 0.2382], ["P", 0.625, 0.375, 0.2382], ["P", 0.875, 0.125, 0.2382], ["P", 0.625, 0.875, 0.2382], ["P", 0.875, 0.625, 0.2382], ["In", 0.0, 0.25, 0.1905], ["In", 0.25, 0.0, 0.1905], ["In", 0.0, 0.75, 0.1905], ["In", 0.25, 0.5, 0.1905], ["In", 0.5, 0.25, 0.1905], ["In", 0.75, 0.0, 0.1905], ["In", 0.5, 0.75, 0.1905], ["In", 0.75, 0.5, 0.1905], ["P", 0.125, 0.125, 0.1429], ["P", 0.375, 0.375, 0.1429], ["P", 0.125, 0.625, 0.1429], ["P", 0.375, 0.875, 0.1429], ["P", 0.625, 0.125, 0.1429], ["P", 0.875, 0.375, 0.1429], ["P", 0.625, 0.625, 0.1429], ["P", 0.875, 0.875, 0.1429], ["In", 0.9968, 0.0018, 0.0944], ["In", 0.2485, 0.252, 0.0963], ["In", 0.0019, 0.5015, 0.0934], ["In", 0.2515, 0.7518, 0.0923], ["In", 0.5019, 0.9964, 0.0943], ["In", 0.7529, 0.2459, 0.093], ["In", 0.4997, 0.5053, 0.0945], ["In", 0.7532, 0.7485, 0.0947], ["P", 0.1259, 0.3714, 0.0456], ["P", 0.3768, 0.1311, 0.048], ["P", 0.1353, 0.8964, 0.0448], ["P", 0.3823, 0.6317, 0.0437], ["P", 0.6397, 0.3908, 0.0487], ["P", 0.8619, 0.1053, 0.0432], ["P", 0.6271, 0.8699, 0.0469], ["P", 0.892, 0.6416, 0.0438], ["In", 0.9936, 0.2375, 0.0035], ["In", 0.2302, 0.0526, 0.9961], ["In", 0.0052, 0.7881, 0.995], ["In", 0.2778, 0.4787, 0.0029], ["In", 0.5085, 0.262, 0.0078], ["In", 0.7487, 0.9651, 0.9867], ["In", 0.5225, 0.7483, 0.9912], ["In", 0.7571, 0.5226, 0.9991], ["O", 0.8768, 0.6871, 0.6819], ["O", 0.6321, 0.8895, 0.9463], ["O", 0.961, 0.0273, 0.8652], ["Hf", 0.3526, 0.36, 0.6951], ["Hf", 0.0825, 0.4904, 0.7462], ["O", 0.9799, 0.1578, 0.7855], ["Hf", 0.2819, 0.6142, 0.8189], ["O", 0.4219, 0.1092, 0.6106], ["O", 0.3358, 0.9017, 0.5995], ["O", 0.7626, 0.7666, 0.5982], ["Hf", 0.6269, 0.226, 0.9119], ["Hf", 0.1, 0.7876, 0.7678], ["Hf", 0.9513, 0.9899, 0.8011], ["O", 0.048, 0.5225, 0.5257], ["O", 0.7014, 0.9045, 0.7143], ["O", 0.0066, 0.646, 0.7696], ["Hf", 0.1227, 0.612, 0.9082], ["O", 0.6413, 0.5039, 0.7457], ["O", 0.5328, 0.0583, 0.8929], ["O", 0.6235, 0.6182, 0.9669], ["Hf", 0.92, 0.604, 0.8271], ["O", 0.5842, 0.8321, 0.6494], ["O", 0.4243, 0.9618, 0.7584], ["O", 0.4007, 0.9475, 0.6717], ["O", 0.1047, 0.9257, 0.9084], ["O", 0.409, 0.814, 0.9435], ["O", 0.7775, 0.0198, 0.7911], ["O", 0.4157, 0.5124, 0.6949], ["O", 0.5695, 0.7619, 0.7662], ["O", 0.7951, 0.24, 0.7322], ["O", 0.4694, 0.3139, 0.746], ["O", 0.7991, 0.8435, 0.8558], ["O", 0.7335, 0.335, 0.8029], ["O", 0.0731, 0.1323, 0.6971], ["O", 0.6136, 0.1569, 0.7742], ["O", 0.1789, 0.9669, 0.6569], ["Hf", 0.1467, 0.6002, 0.5741], ["O", 0.9694, 0.6857, 0.8872], ["Hf", 0.7243, 0.3974, 0.631], ["O", 0.3591, 0.9186, 0.866], ["O", 0.4656, 0.2631, 0.8953], ["O", 0.0995, 0.5595, 0.8417], ["O", 0.254, 0.7977, 0.7974], ["O", 0.8904, 0.8766, 0.9547], ["O", 0.2363, 0.2821, 0.6483], ["O", 0.2712, 0.481, 0.5863], ["O", 0.7244, 0.1509, 0.8698], ["Hf", 0.9241, 0.8393, 0.5797], ["O", 0.0896, 0.3451, 0.8002], ["Hf", 0.4995, 0.6127, 0.7361], ["O", 0.4056, 0.7455, 0.703], ["O", 0.1378, 0.8062, 0.7034], ["O", 0.054, 0.9219, 0.5512], ["Hf", 0.5209, 0.8695, 0.7173], ["Hf", 0.9454, 0.5619, 0.6435], ["O", 0.8743, 0.8351, 0.5127], ["Hf", 0.8802, 0.3948, 0.9133], ["O", 0.8346, 0.4954, 0.5924], ["O", 0.2138, 0.0791, 0.8491], ["O", 0.0902, 0.1034, 0.4992], ["Hf", 0.1284, 0.2129, 0.7547], ["Hf", 0.2756, 0.819, 0.6637], ["O", 0.9996, 0.3265, 0.7284], ["Hf", 0.5433, 0.1981, 0.6469], ["O", 0.5002, 0.4994, 0.8959], ["Hf", 0.3687, 0.4081, 0.9077], ["Hf", 0.7531, 0.8015, 0.6665], ["O", 0.5833, 0.72, 0.8794], ["O", 0.2765, 0.1342, 0.7638], ["O", 0.4884, 0.4254, 0.5317], ["Hf", 0.5261, 0.8782, 0.8979], ["O", 0.2917, 0.034, 0.9331], ["Hf", 0.3652, 0.1227, 0.8817], ["Hf", 0.7327, 0.0672, 0.7313], ["O", 0.8734, 0.0424, 0.5711], ["O", 0.6398, 0.3184, 0.6812], ["O", 0.7514, 0.6031, 0.8518], ["O", 0.8677, 0.0647, 0.6902], ["O", 0.4487, 0.6407, 0.5753], ["Hf", 0.652, 0.5644, 0.904], ["O", 0.2819, 0.4604, 0.8536], ["O", 0.4463, 0.3442, 0.6336], ["Hf", 0.6424, 0.3333, 0.7497], ["Hf", 0.1801, 0.3253, 0.5896], ["O", 0.2545, 0.5185, 0.9384], ["O", 0.2423, 0.7119, 0.6129], ["O", 0.6117, 0.5273, 0.6075], ["Hf", 0.1189, 0.3781, 0.8629], ["O", 0.5908, 0.9049, 0.8354], ["O", 0.2653, 0.2872, 0.5379], ["O", 0.8156, 0.5409, 0.9356], ["Hf", 0.9264, 0.4008, 0.5519], ["O", 0.5751, 0.086, 0.7014], ["O", 0.8967, 0.4798, 0.7668], ["Hf", 0.6803, 0.7547, 0.8243], ["O", 0.0315, 0.271, 0.5593], ["Hf", 0.4466, 0.1373, 0.751], ["O", 0.8789, 0.3318, 0.9713], ["Hf", 0.9412, 0.8563, 0.8888], ["Hf", 0.7901, 0.5924, 0.7299], ["Hf", 0.2779, 0.1048, 0.6456], ["O", 0.2143, 0.3595, 0.7321], ["O", 0.8041, 0.2637, 0.5386], ["O", 0.241, 0.2641, 0.8912], ["O", 0.1366, 0.7365, 0.9527], ["O", 0.6649, 0.6756, 0.6961], ["Hf", 0.6244, 0.0672, 0.8311], ["O", 0.0083, 0.2517, 0.8854], ["O", 0.7025, 0.3773, 0.9052], ["Hf", 0.2564, 0.8496, 0.914], ["O", 0.2101, 0.5937, 0.7625], ["Hf", 0.619, 0.6848, 0.5771], ["O", 0.3884, 0.1824, 0.6895], ["O", 0.9219, 0.8878, 0.6425], ["O", 0.1286, 0.9747, 0.7763], ["O", 0.9181, 0.4302, 0.8467], ["Hf", 0.0379, 0.0956, 0.56], ["O", 0.4389, 0.1094, 0.8205], ["O", 0.799, 0.6913, 0.782], ["O", 0.8815, 0.4107, 0.4883], ["O", 0.6366, 0.0585, 0.6181], ["O", 0.0558, 0.4599, 0.6024], ["O", 0.8216, 0.4757, 0.6777], ["O", 0.6421, 0.2689, 0.5983], ["O", 0.0462, 0.459, 0.9164], ["O", 0.095, 0.1338, 0.9637], ["Hf", 0.023, 0.9562, 0.6893], ["O", 0.3933, 0.3633, 0.9735], ["O", 0.0083, 0.8324, 0.8237], ["O", 0.0014, 0.6884, 0.5957], ["O", 0.227, 0.6913, 0.5264], ["Hf", 0.723, 0.1315, 0.5677], ["O", 0.6485, 0.6444, 0.5149], ["O", 0.0629, 0.5331, 0.686], ["Hf", 0.0958, 0.1063, 0.8969], ["Hf", 0.3549, 0.7769, 0.5599], ["O", 0.1668, 0.1343, 0.5968], ["O", 0.532, 0.8367, 0.5646], ["Hf", 0.8957, 0.3214, 0.7927], ["O", 0.6241, 0.0725, 0.522], ["O", 0.9553, 0.8943, 0.7426], ["Hf", 0.9197, 0.2275, 0.6864], ["O", 0.4301, 0.5889, 0.7922], ["O", 0.2473, 0.7067, 0.8777], ["O", 0.862, 0.2831, 0.6306], ["Hf", 0.4472, 0.467, 0.589], ["Hf", 0.287, 0.9698, 0.8031], ["O", 0.6268, 0.1719, 0.9712], ["Hf", 0.5018, 0.9486, 0.6148], ["O", 0.3758, 0.8618, 0.5015]]}, "structure_after_r2scan_melt": {"lattice_angstrom": [[11.81, 0.0, 0.0], [0.0, 11.81, 0.0], [0.0, 0.0, 30.991]], "sites_fractional": [["In", 0.0012, 0.9646, 0.4742], ["In", 0.2266, 0.2046, 0.485], ["In", 0.9866, 0.4818, 0.4714], ["In", 0.3105, 0.6826, 0.4954], ["In", 0.5397, 0.0099, 0.4968], ["In", 0.7535, 0.2528, 0.4812], ["In", 0.5321, 0.5144, 0.4774], ["In", 0.7517, 0.767, 0.4763], ["P", 0.124, 0.3567, 0.4318], ["P", 0.3822, 0.1166, 0.4362], ["P", 0.1406, 0.8501, 0.4305], ["P", 0.3916, 0.6169, 0.4261], ["P", 0.6306, 0.3678, 0.4303], ["P", 0.8784, 0.1205, 0.4368], ["P", 0.6167, 0.8871, 0.4323], ["P", 0.8752, 0.6343, 0.4301], ["In", 0.9953, 0.2429, 0.3814], ["In", 0.2502, 0.9952, 0.3854], ["In", 0.0019, 0.7521, 0.3802], ["In", 0.2446, 0.4926, 0.3824], ["In", 0.4876, 0.2472, 0.384], ["In", 0.7488, 0.0054, 0.3826], ["In", 0.5013, 0.7583, 0.381], ["In", 0.7541, 0.5038, 0.3836], ["P", 0.125, 0.125, 0.3334], ["P", 0.375, 0.375, 0.3334], ["P", 0.125, 0.625, 0.3334], ["P", 0.375, 0.875, 0.3334], ["P", 0.625, 0.125, 0.3334], ["P", 0.875, 0.375, 0.3334], ["P", 0.625, 0.625, 0.3334], ["P", 0.875, 0.875, 0.3334], ["In", 0.0, 0.0, 0.2858], ["In", 0.25, 0.25, 0.2858], ["In", 0.0, 0.5, 0.2858], ["In", 0.25, 0.75, 0.2858], ["In", 0.5, 0.0, 0.2858], ["In", 0.75, 0.25, 0.2858], ["In", 0.5, 0.5, 0.2858], ["In", 0.75, 0.75, 0.2858], ["P", 0.125, 0.375, 0.2382], ["P", 0.375, 0.125, 0.2382], ["P", 0.125, 0.875, 0.2382], ["P", 0.375, 0.625, 0.2382], ["P", 0.625, 0.375, 0.2382], ["P", 0.875, 0.125, 0.2382], ["P", 0.625, 0.875, 0.2382], ["P", 0.875, 0.625, 0.2382], ["In", 0.0, 0.25, 0.1905], ["In", 0.25, 0.0, 0.1905], ["In", 0.0, 0.75, 0.1905], ["In", 0.25, 0.5, 0.1905], ["In", 0.5, 0.25, 0.1905], ["In", 0.75, 0.0, 0.1905], ["In", 0.5, 0.75, 0.1905], ["In", 0.75, 0.5, 0.1905], ["P", 0.125, 0.125, 0.1429], ["P", 0.375, 0.375, 0.1429], ["P", 0.125, 0.625, 0.1429], ["P", 0.375, 0.875, 0.1429], ["P", 0.625, 0.125, 0.1429], ["P", 0.875, 0.375, 0.1429], ["P", 0.625, 0.625, 0.1429], ["P", 0.875, 0.875, 0.1429], ["In", 0.9962, 0.0054, 0.0919], ["In", 0.2526, 0.2438, 0.0957], ["In", 1.0, 0.4998, 0.0918], ["In", 0.2448, 0.75, 0.0908], ["In", 0.5029, 0.9937, 0.0933], ["In", 0.7522, 0.247, 0.0957], ["In", 0.499, 0.504, 0.0917], ["In", 0.7512, 0.7487, 0.0935], ["P", 0.1194, 0.3548, 0.0443], ["P", 0.3815, 0.125, 0.0458], ["P", 0.1175, 0.8835, 0.042], ["P", 0.3645, 0.6143, 0.0412], ["P", 0.642, 0.3874, 0.0477], ["P", 0.8587, 0.1164, 0.0428], ["P", 0.6186, 0.8699, 0.0434], ["P", 0.8852, 0.6383, 0.044], ["In", 0.9641, 0.2574, 0.994], ["In", 0.2539, 0.0084, 0.997], ["In", 0.9813, 0.7793, 0.9877], ["In", 0.2709, 0.4464, 0.9996], ["In", 0.527, 0.2495, 0.0066], ["In", 0.7314, 0.9799, 0.9857], ["In", 0.4811, 0.7561, 0.9955], ["In", 0.7581, 0.5172, 0.997], ["O", 0.95, 0.2134, 0.8152], ["O", 0.6506, 0.151, 0.9752], ["O", 0.9049, 0.4208, 0.9662], ["Hf", 0.336, 0.3321, 0.6593], ["Hf", 0.37, 0.1756, 0.7508], ["O", 0.3895, 0.9518, 0.8778], ["Hf", 0.7945, 0.1216, 0.8233], ["O", 0.1393, 0.7404, 0.618], ["O", 0.2734, 0.4469, 0.61], ["O", 0.8972, 0.5768, 0.5635], ["Hf", 0.6354, 0.1425, 0.9108], ["Hf", 0.1354, 0.6711, 0.8257], ["Hf", 0.1481, 0.8684, 0.7522], ["O", 0.8362, 0.4144, 0.4976], ["O", 0.7969, 0.9894, 0.7788], ["O", 0.4382, 0.2823, 0.5948], ["Hf", 0.4704, 0.3598, 0.9076], ["O", 0.3785, 0.0413, 0.6623], ["O", 0.6559, 0.0379, 0.8524], ["O", 0.6354, 0.6162, 0.9653], ["Hf", 0.7728, 0.602, 0.8073], ["O", 0.4066, 0.8153, 0.525], ["O", 0.5127, 0.0883, 0.7414], ["O", 0.2461, 0.1996, 0.6281], ["O", 0.8656, 0.8788, 0.9551], ["O", 0.4647, 0.7597, 0.7226], ["O", 0.6879, 0.2059, 0.7873], ["O", 0.0024, 0.1606, 0.7247], ["O", 0.2461, 0.6913, 0.8867], ["O", 0.0277, 0.2693, 0.5457], ["O", 0.3433, 0.6751, 0.6614], ["O", 0.4764, 0.7758, 0.9295], ["O", 0.1474, 0.1012, 0.855], ["O", 0.9965, 0.3571, 0.6206], ["O", 0.7253, 0.0846, 0.6991], ["O", 0.856, 0.0611, 0.5722], ["Hf", 0.0551, 0.6786, 0.5634], ["O", 0.9401, 0.6595, 0.935], ["Hf", 0.4541, 0.5905, 0.6967], ["O", 0.0458, 0.9707, 0.7876], ["O", 0.6216, 0.6344, 0.7838], ["O", 0.8409, 0.6645, 0.7462], ["O", 0.2426, 0.0648, 0.9316], ["O", 0.7164, 0.5649, 0.8736], ["O", 0.4797, 0.4571, 0.6486], ["O", 0.7771, 0.3003, 0.5642], ["O", 0.4155, 0.3323, 0.7736], ["Hf", 0.9132, 0.5178, 0.6297], ["O", 0.562, 0.3659, 0.8489], ["Hf", 0.6, 0.3485, 0.7848], ["O", 0.2451, 0.99, 0.5947], ["O", 0.1423, 0.5484, 0.7714], ["O", 0.1802, 0.763, 0.5311], ["Hf", 0.3741, 0.1081, 0.5981], ["Hf", 0.9705, 0.323, 0.6925], ["O", 0.8776, 0.8637, 0.5102], ["Hf", 0.9991, 0.5086, 0.9206], ["O", 0.8333, 0.4136, 0.6787], ["O", 0.2462, 0.7834, 0.7924], ["O", 0.4464, 0.8541, 0.6131], ["Hf", 0.8931, 0.0469, 0.6876], ["Hf", 0.1867, 0.5979, 0.6579], ["O", 0.1006, 0.5051, 0.8626], ["Hf", 0.6084, 0.244, 0.5773], ["O", 0.1634, 0.4916, 0.9455], ["Hf", 0.5681, 0.8927, 0.8723], ["Hf", 0.5397, 0.7803, 0.5714], ["O", 0.8242, 0.7651, 0.825], ["O", 0.2178, 0.0623, 0.7447], ["O", 0.6698, 0.6142, 0.5096], ["Hf", 0.581, 0.6476, 0.9049], ["O", 0.6937, 0.7853, 0.8908], ["Hf", 0.7379, 0.7497, 0.6684], ["Hf", 0.5673, 0.1202, 0.6734], ["O", 0.0466, 0.4909, 0.6833], ["O", 0.7454, 0.5046, 0.6128], ["O", 0.6935, 0.7863, 0.6074], ["O", 0.7648, 0.2174, 0.8769], ["O", 0.5047, 0.6251, 0.5863], ["Hf", 0.8782, 0.8093, 0.8882], ["O", 0.9191, 0.9719, 0.8762], ["O", 0.8902, 0.6767, 0.6567], ["Hf", 0.4017, 0.8601, 0.674], ["Hf", 0.9113, 0.2178, 0.5874], ["O", 0.0205, 0.7445, 0.861], ["O", 0.651, 0.8921, 0.5364], ["O", 0.0989, 0.7019, 0.698], ["Hf", 0.3214, 0.1187, 0.8753], ["O", 0.7442, 0.8441, 0.7229], ["O", 0.8993, 0.188, 0.6527], ["O", 0.4433, 0.5305, 0.9067], ["Hf", 0.7531, 0.4935, 0.546], ["O", 0.7456, 0.4249, 0.8075], ["O", 0.9626, 0.3983, 0.7504], ["Hf", 0.9979, 0.5848, 0.7395], ["O", 0.3955, 0.0453, 0.5367], ["Hf", 0.2039, 0.0751, 0.6756], ["O", 0.3117, 0.3423, 0.8853], ["Hf", 0.8806, 0.834, 0.7684], ["Hf", 0.0054, 0.391, 0.8157], ["Hf", 0.2864, 0.4512, 0.7726], ["O", 0.2917, 0.4758, 0.6997], ["O", 0.0951, 0.5244, 0.5244], ["O", 0.3463, 0.1332, 0.8126], ["O", 0.3266, 0.8525, 0.9777], ["O", 0.9781, 0.8886, 0.7154], ["Hf", 0.0638, 0.031, 0.9068], ["O", 0.4696, 0.1784, 0.903], ["O", 0.639, 0.3463, 0.9263], ["Hf", 0.2688, 0.5108, 0.8883], ["O", 0.2458, 0.2416, 0.7063], ["Hf", 0.4345, 0.4737, 0.5792], ["O", 0.4585, 0.2458, 0.6887], ["O", 0.3876, 0.5281, 0.5198], ["O", 0.2357, 0.8962, 0.6927], ["O", 0.9093, 0.409, 0.8753], ["Hf", 0.0194, 0.8304, 0.6521], ["O", 0.1532, 0.3158, 0.7951], ["O", 0.9446, 0.5513, 0.8053], ["O", 0.6468, 0.2711, 0.6417], ["O", 0.8507, 0.9079, 0.6462], ["O", 0.9557, 0.8085, 0.5859], ["O", 0.4107, 0.5702, 0.7585], ["O", 0.6099, 0.4183, 0.7261], ["O", 0.6175, 0.9772, 0.9291], ["O", 0.5572, 0.8797, 0.7957], ["Hf", 0.4808, 0.7171, 0.7884], ["O", 0.4116, 0.355, 0.9715], ["O", 0.0573, 0.0058, 0.6535], ["O", 0.0808, 0.5499, 0.6057], ["O", 0.5482, 0.094, 0.6076], ["Hf", 0.659, 0.4327, 0.6661], ["O", 0.5854, 0.4105, 0.5523], ["O", 0.4968, 0.7305, 0.8529], ["Hf", 0.2951, 0.8374, 0.9149], ["Hf", 0.2618, 0.9271, 0.5387], ["O", 0.5589, 0.9355, 0.6875], ["O", 0.2534, 0.3099, 0.5358], ["Hf", 0.7342, 0.3917, 0.8748], ["O", 0.6266, 0.16, 0.5189], ["O", 0.2991, 0.5375, 0.827], ["Hf", 0.0946, 0.1367, 0.7893], ["O", 0.6261, 0.62, 0.6791], ["O", 0.0148, 0.1479, 0.9465], ["O", 0.1262, 0.8792, 0.9265], ["Hf", 0.1334, 0.3906, 0.5659], ["Hf", 0.6356, 0.9635, 0.7479], ["O", 0.0345, 0.7437, 0.7749], ["Hf", 0.8127, 0.9009, 0.5737], ["O", 0.1562, 0.0334, 0.5066]]}, "structure_after_r2scan": {"lattice_angstrom": [[11.81, 0.0, 0.0], [0.0, 11.81, 0.0], [0.0, 0.0, 30.991]], "sites_fractional": [["In", 0.9992, 0.9704, 0.4755], ["In", 0.2277, 0.2083, 0.4875], ["In", 0.9897, 0.4785, 0.4746], ["In", 0.3103, 0.7012, 0.4964], ["In", 0.5356, 0.0219, 0.5], ["In", 0.7478, 0.2589, 0.4815], ["In", 0.527, 0.5233, 0.4791], ["In", 0.7562, 0.7603, 0.4755], ["P", 0.1282, 0.3569, 0.4331], ["P", 0.381, 0.1161, 0.4379], ["P", 0.1371, 0.8558, 0.4311], ["P", 0.3872, 0.624, 0.4273], ["P", 0.6212, 0.3741, 0.4307], ["P", 0.8763, 0.1242, 0.4367], ["P", 0.6197, 0.8877, 0.4351], ["P", 0.8823, 0.6291, 0.4297], ["In", 0.998, 0.246, 0.3825], ["In", 0.2497, 0.9983, 0.3855], ["In", 0.0057, 0.7544, 0.3809], ["In", 0.2467, 0.4941, 0.3835], ["In", 0.4905, 0.2444, 0.3844], ["In", 0.7503, 0.002, 0.3839], ["In", 0.5055, 0.7607, 0.3818], ["In", 0.7511, 0.5014, 0.383], ["P", 0.125, 0.125, 0.3334], ["P", 0.375, 0.375, 0.3334], ["P", 0.125, 0.625, 0.3334], ["P", 0.375, 0.875, 0.3334], ["P", 0.625, 0.125, 0.3334], ["P", 0.875, 0.375, 0.3334], ["P", 0.625, 0.625, 0.3334], ["P", 0.875, 0.875, 0.3334], ["In", 0.0, 0.0, 0.2858], ["In", 0.25, 0.25, 0.2858], ["In", 0.0, 0.5, 0.2858], ["In", 0.25, 0.75, 0.2858], ["In", 0.5, 0.0, 0.2858], ["In", 0.75, 0.25, 0.2858], ["In", 0.5, 0.5, 0.2858], ["In", 0.75, 0.75, 0.2858], ["P", 0.125, 0.375, 0.2382], ["P", 0.375, 0.125, 0.2382], ["P", 0.125, 0.875, 0.2382], ["P", 0.375, 0.625, 0.2382], ["P", 0.625, 0.375, 0.2382], ["P", 0.875, 0.125, 0.2382], ["P", 0.625, 0.875, 0.2382], ["P", 0.875, 0.625, 0.2382], ["In", 0.0, 0.25, 0.1905], ["In", 0.25, 0.0, 0.1905], ["In", 0.0, 0.75, 0.1905], ["In", 0.25, 0.5, 0.1905], ["In", 0.5, 0.25, 0.1905], ["In", 0.75, 0.0, 0.1905], ["In", 0.5, 0.75, 0.1905], ["In", 0.75, 0.5, 0.1905], ["P", 0.125, 0.125, 0.1429], ["P", 0.375, 0.375, 0.1429], ["P", 0.125, 0.625, 0.1429], ["P", 0.375, 0.875, 0.1429], ["P", 0.625, 0.125, 0.1429], ["P", 0.875, 0.375, 0.1429], ["P", 0.625, 0.625, 0.1429], ["P", 0.875, 0.875, 0.1429], ["In", 0.9983, 0.0015, 0.0919], ["In", 0.2523, 0.2447, 0.0945], ["In", 0.002, 0.4998, 0.0918], ["In", 0.2465, 0.7492, 0.0899], ["In", 0.5036, 0.9954, 0.0941], ["In", 0.7556, 0.2444, 0.0946], ["In", 0.4999, 0.5023, 0.0937], ["In", 0.7522, 0.746, 0.0931], ["P", 0.1247, 0.3615, 0.0439], ["P", 0.3766, 0.117, 0.0454], ["P", 0.1138, 0.8737, 0.0397], ["P", 0.3752, 0.6171, 0.0408], ["P", 0.6385, 0.3817, 0.0494], ["P", 0.8653, 0.1174, 0.0424], ["P", 0.6267, 0.8705, 0.0437], ["P", 0.8668, 0.6169, 0.0418], ["In", 0.9728, 0.2618, 0.9953], ["In", 0.2535, 0.9947, 0.9936], ["In", 0.9614, 0.7616, 0.992], ["In", 0.2797, 0.4527, 0.998], ["In", 0.5246, 0.2388, 0.0086], ["In", 0.7432, 0.9829, 0.9879], ["In", 0.4999, 0.753, 0.9941], ["In", 0.7376, 0.4924, 0.9877], ["O", 0.9751, 0.2087, 0.8159], ["O", 0.6627, 0.1587, 0.9755], ["O", 0.9146, 0.4184, 0.9648], ["Hf", 0.3385, 0.3648, 0.6645], ["Hf", 0.3808, 0.2125, 0.7544], ["O", 0.3996, 0.9647, 0.8809], ["Hf", 0.8393, 0.1047, 0.8337], ["O", 0.1379, 0.7611, 0.6163], ["O", 0.2752, 0.4722, 0.6106], ["O", 0.8957, 0.5899, 0.5624], ["Hf", 0.6473, 0.1325, 0.9114], ["Hf", 0.1471, 0.6729, 0.8272], ["Hf", 0.1452, 0.8591, 0.752], ["O", 0.8295, 0.421, 0.4965], ["O", 0.818, 0.9815, 0.7868], ["O", 0.4355, 0.307, 0.5965], ["Hf", 0.4902, 0.3628, 0.9106], ["O", 0.359, 0.0632, 0.6609], ["O", 0.6757, 0.0319, 0.8569], ["O", 0.6298, 0.6252, 0.9644], ["Hf", 0.7783, 0.5936, 0.8063], ["O", 0.4034, 0.8314, 0.5295], ["O", 0.545, 0.1565, 0.7547], ["O", 0.2358, 0.2332, 0.6408], ["O", 0.873, 0.878, 0.9542], ["O", 0.4819, 0.7829, 0.7189], ["O", 0.7266, 0.1758, 0.7924], ["O", 0.0349, 0.1705, 0.7075], ["O", 0.2577, 0.6877, 0.8858], ["O", 0.0182, 0.2918, 0.542], ["O", 0.3348, 0.7204, 0.6619], ["O", 0.4902, 0.7767, 0.926], ["O", 0.1586, 0.1149, 0.8627], ["O", 0.0005, 0.3693, 0.6178], ["O", 0.7372, 0.0981, 0.7037], ["O", 0.857, 0.0707, 0.5703], ["Hf", 0.0539, 0.6933, 0.5624], ["O", 0.944, 0.6593, 0.9315], ["Hf", 0.4521, 0.6244, 0.6909], ["O", 0.0959, 0.9886, 0.7859], ["O", 0.6347, 0.6482, 0.7818], ["O", 0.8425, 0.6631, 0.7426], ["O", 0.2494, 0.0979, 0.9372], ["O", 0.7233, 0.5616, 0.8699], ["O", 0.4871, 0.4712, 0.6538], ["O", 0.7707, 0.3086, 0.5641], ["O", 0.4413, 0.3552, 0.781], ["Hf", 0.9138, 0.5321, 0.629], ["O", 0.5925, 0.3261, 0.8551], ["Hf", 0.6209, 0.3111, 0.7863], ["O", 0.23, 0.023, 0.596], ["O", 0.1509, 0.5591, 0.7698], ["O", 0.177, 0.7816, 0.5303], ["Hf", 0.3612, 0.1401, 0.6016], ["Hf", 0.9827, 0.3325, 0.6878], ["O", 0.8676, 0.8713, 0.5105], ["Hf", 0.01, 0.5065, 0.9202], ["O", 0.843, 0.4318, 0.6784], ["O", 0.2502, 0.7814, 0.7928], ["O", 0.4538, 0.8857, 0.6183], ["Hf", 0.8999, 0.0586, 0.6848], ["Hf", 0.1883, 0.6226, 0.6557], ["O", 0.1098, 0.5112, 0.8622], ["Hf", 0.6022, 0.2608, 0.5791], ["O", 0.1756, 0.4908, 0.9426], ["Hf", 0.5772, 0.8944, 0.8728], ["Hf", 0.5349, 0.8008, 0.5765], ["O", 0.8314, 0.756, 0.825], ["O", 0.2387, 0.1208, 0.7393], ["O", 0.6657, 0.6237, 0.5109], ["Hf", 0.5938, 0.6473, 0.9015], ["O", 0.7037, 0.786, 0.8908], ["Hf", 0.7382, 0.7586, 0.673], ["Hf", 0.5791, 0.1478, 0.6769], ["O", 0.0528, 0.5043, 0.6814], ["O", 0.7464, 0.5063, 0.6122], ["O", 0.6889, 0.8, 0.6121], ["O", 0.7877, 0.211, 0.8842], ["O", 0.4973, 0.6435, 0.5941], ["Hf", 0.8894, 0.8068, 0.8872], ["O", 0.9296, 0.9801, 0.8746], ["O", 0.89, 0.6896, 0.6566], ["Hf", 0.4016, 0.8965, 0.6782], ["Hf", 0.9077, 0.229, 0.584], ["O", 0.0353, 0.7575, 0.8625], ["O", 0.6434, 0.9103, 0.5421], ["O", 0.0967, 0.7179, 0.6977], ["Hf", 0.3309, 0.1382, 0.8822], ["O", 0.7331, 0.8599, 0.7256], ["O", 0.892, 0.2015, 0.6489], ["O", 0.4543, 0.5287, 0.9013], ["Hf", 0.7514, 0.5015, 0.5462], ["O", 0.7539, 0.4146, 0.8088], ["O", 0.9814, 0.3957, 0.748], ["Hf", 0.0028, 0.5848, 0.7396], ["O", 0.39, 0.0622, 0.5413], ["Hf", 0.1872, 0.0874, 0.6777], ["O", 0.3305, 0.334, 0.8865], ["Hf", 0.8723, 0.8265, 0.7665], ["Hf", 0.0151, 0.3885, 0.8141], ["Hf", 0.3017, 0.4714, 0.7658], ["O", 0.2979, 0.5233, 0.6942], ["O", 0.1009, 0.533, 0.525], ["O", 0.3265, 0.1525, 0.8147], ["O", 0.344, 0.8501, 0.9762], ["O", 0.9718, 0.9015, 0.7171], ["Hf", 0.0757, 0.0374, 0.9099], ["O", 0.4862, 0.1823, 0.9094], ["O", 0.6603, 0.3958, 0.9318], ["Hf", 0.2812, 0.506, 0.8851], ["O", 0.273, 0.3314, 0.7237], ["Hf", 0.437, 0.4917, 0.5818], ["O", 0.4504, 0.2524, 0.6894], ["O", 0.3866, 0.5474, 0.5238], ["O", 0.2338, 0.9189, 0.6994], ["O", 0.9253, 0.4086, 0.8751], ["Hf", 0.0105, 0.8369, 0.6513], ["O", 0.167, 0.3271, 0.8009], ["O", 0.9469, 0.5489, 0.8029], ["O", 0.6532, 0.2886, 0.6419], ["O", 0.8461, 0.923, 0.6461], ["O", 0.9509, 0.8168, 0.5857], ["O", 0.424, 0.5932, 0.7538], ["O", 0.6449, 0.3816, 0.7287], ["O", 0.6276, 0.9737, 0.9323], ["O", 0.5684, 0.9003, 0.7973], ["Hf", 0.5007, 0.7368, 0.7853], ["O", 0.4238, 0.3596, 0.9724], ["O", 0.0514, 0.0049, 0.6506], ["O", 0.0804, 0.5671, 0.6052], ["O", 0.5397, 0.1198, 0.6124], ["Hf", 0.6675, 0.4434, 0.671], ["O", 0.5827, 0.4264, 0.5513], ["O", 0.5069, 0.7371, 0.8499], ["Hf", 0.3179, 0.8324, 0.9124], ["Hf", 0.2585, 0.9469, 0.5428], ["O", 0.541, 0.9906, 0.7013], ["O", 0.2471, 0.2966, 0.5445], ["Hf", 0.7524, 0.3844, 0.8754], ["O", 0.6198, 0.1748, 0.5207], ["O", 0.3055, 0.5409, 0.8248], ["Hf", 0.1463, 0.1478, 0.7982], ["O", 0.6347, 0.6242, 0.6815], ["O", 0.013, 0.1441, 0.9497], ["O", 0.1611, 0.8981, 0.9259], ["Hf", 0.131, 0.4026, 0.5683], ["Hf", 0.6566, 0.0118, 0.7585], ["O", 0.0312, 0.7454, 0.7763], ["Hf", 0.8063, 0.9116, 0.5738], ["O", 0.1537, 0.0425, 0.5064]]}, "definitions": "The barrier for holes is the channel's valence edge less the insulator's, and that for electrons is the insulator's conduction edge less the channel's. By our own rule, the glass's valence edge passes over one filled level for every 20 anions, which in oxides usually puts it 0.2 to 0.7 eV under the highest, and with nitrogen can put it further. Its conduction edge passes over up to as many empty levels that are spread over fewer than ten atoms.", "run_times": ["r²SCAN and HSE06 on the channel's crystal in our DFT code (8 atoms): 28 s on 16 vCPUs (AMD EPYC).", "melt, quench and vibrations of the glass with PET-MAD, 6 runs (99 atoms): 858 to 1,550 s each on 4 vCPUs (AMD EPYC, Intel Xeon).", "r²SCAN relaxation of the glass in our DFT code, 6 runs (99 atoms): 121 to 575 s each on 16 vCPUs (AMD EPYC, Intel Xeon).", "levels of the glass in our DFT code, once with HSE06 and twice with dielectric-dependent PBE0, 6 runs (99 atoms): 457 to 883 s each on 16 vCPUs (AMD EPYC, Intel Xeon).", "melt and quench of the insulator on the channel with PET-MAD, 4 runs (238 atoms): 680 to 1,491 s each on 16 vCPUs (AMD EPYC, Intel Xeon).", "r²SCAN dynamics of the stack in our DFT code, 156 runs (238 atoms): 1,011 to 8,502 s each on 16 vCPUs (AMD EPYC, Intel Xeon).", "r²SCAN relaxation of the stack in our DFT code, 8 runs (238 atoms): 224 to 556 s each on 16 vCPUs (AMD EPYC, Intel Xeon)."]}